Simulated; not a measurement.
{"molecule": "MoCl5(NHMe2)", "what": "The cross section and rate for the ionisation of pentachloro(dimethylamine)molybdenum by electrons, with its polarisability, in the gas", "formula": "C2H7Cl5MoN", "ligands": {"NHMe2": "dimethylamine"}, "about": "Each species is calculated as one molecule in vacuum, in its lowest form found. Molecules are chosen to fill series, and some have never been made.", "series": ["The ions of MCl5(NHMe2), in the gas", "The ions of MoCl5L (L neutral), in the gas"], "method": {"structure": "The lowest form found of the neutral, a doublet, from starts that the learned potential OrbMol-v2 proposed. It was relaxed in ωB97X-D3(BJ), in PySCF.", "cross_section": "The binary-encounter-Bethe (BEB) model of Kim and Rudd (Phys. Rev. A 50, 3954), a formula with no fitted constant, on the binding and kinetic energies of Hartree–Fock orbitals from PySCF 2.15.1. Those are in def2-TZVP. The level with the largest share (81%) of the orbital that ωB97X-D3(BJ)'s ion lacks is moved to ωB97M-V's vertical ionisation energy, as is any that lies above that, and the others keep Hartree–Fock's energies, which are often too deep. The rates depend strongly on those levels, so they're rougher than the peak. It's the total over all the ions that a collision gives, but leaves out excitation followed by autoionisation. Orbitals of like energies are listed together. Atoms beyond Ne have that basis uncontracted, and SBKJC core potentials, after Huo and Kim (Chem. Phys. Lett. 319, 576). Ionisation from those cores is left out.", "on_G₀W₀'s_levels": "The same sum, on ωB97X-D3(BJ)'s orbitals in that basis, with their binding energies from PySCF's G₀W₀ (density-fitted, by analytic continuation), and with no level moved. Each estimates a band of the photoelectron spectrum, without spin–orbit coupling, though beyond about 20 eV a real band often breaks up into satellites. Levels that DFT puts deeper than 40 eV only keep DFT's energies, and are marked so. A level's make-up is Löwdin's, in the free atoms' orbitals. Each spin has levels of its own, which only roughly stand for the ion's multiplets.", "dipole_and_polarisability": "ωB97M-V without its VV10 term, in PySCF, with all electrons in x2c-TZVPPall and diffuse functions. The polarisability is the electronic part alone, from the dipole in small static fields."}, "checks_against_measurements": ["On 1 measured peak cross section of a transition metal's compound, BEB on Hartree–Fock's levels is off by 0.30 Å² (2.0%), but that is too few to judge. BEB on G₀W₀'s levels is off by 9.7%.", "The rates, and the cross sections away from the peak, aren't checked.", "On 23 measured first photoelectron bands of transition metals' compounds (mostly closed shells), G₀W₀ is off by a mean of 0.25 eV (2.6%) and at most 0.7 eV, which passes the limit of 5% that was set beforehand. Their deeper levels aren't checked.", "On 16 measured polarisabilities (of hydrides, halides, three metallocenes and OsO4), ωB97M-V is off by a mean of 0.31 Å³ (3.6%), which passes the limit of 6% that was set beforehand, as do its trends. It had no case like this one, so this counts as unchecked."], "doubts": ["Some of these results are doubtful; see the notes after them."], "vertical_ionisation_energy_eV": {"ωB97M-V": 8.97, "PBE0-D3(BJ)": 8.59, "r²SCAN-D4": 8.21, "B2GP-PLYP-D3(BJ)": 8.18}, "Hartree–Fock_orbitals_[binding_eV,kinetic_eV,electrons]": [[11.3, 26.2, 1], [11.7, 26.3, 1], [11.8, 41.0, 1, "moved to the ionisation energy"], [12.1, 25.4, 6], [12.2, 29.3, 2], [12.4, 26.0, 3], [12.5, 28.4, 1], [13.5, 31.4, 2], [13.7, 25.5, 4], [14.6, 23.7, 4], [14.8, 24.5, 1], [15.2, 32.0, 3], [15.5, 24.7, 2], [15.7, 30.0, 3], [16.1, 29.2, 4], [17.3, 41.3, 1], [17.6, 34.5, 2], [18.7, 29.0, 2], [19.8, 32.1, 2], [24.9, 37.6, 2], [26.9, 37.1, 2], [29.1, 16.1, 6], [30.0, 15.4, 3], [30.5, 16.0, 1], [34.8, 47.1, 2], [54.3, 50.9, 2], [55.9, 51.0, 2], [57.3, 50.8, 2], [87.6, 33.4, 2], [307.1, 435.9, 4], [425.8, 601.9, 2]], "BEB_cross_section_Å²": {"10 eV": 0.0754, "12 eV": 0.277, "15 eV": 2.63, "20 eV": 8.72, "30 eV": 17.4, "50 eV": 24.8, "70 eV": 26.4, "100 eV": 25.7, "200 eV": 20.3, "500 eV": 11.9, "1000 eV": 7.18}, "its_peak": {"eV": 74, "Å²": 26.4}, "BEB_rate_coefficient_for_Maxwellian_electrons_m³_per_s": {"kT = 2 eV": {"value": 4e-16, "with_the_methods'_highest_and_lowest_ionisation_energies": [4e-16, 4.7e-16]}, "kT = 3 eV": {"value": 3.9e-15, "with_the_methods'_highest_and_lowest_ionisation_energies": [3.9e-15, 4.2e-15]}, "kT = 5 eV": {"value": 3e-14, "with_the_methods'_highest_and_lowest_ionisation_energies": [3e-14, 3.1e-14]}, "kT = 10 eV": {"value": 1.7e-13, "with_the_methods'_highest_and_lowest_ionisation_energies": [1.7e-13, 1.7e-13]}}, "on_G₀W₀'s_levels": {"G₀W₀_levels_[binding_eV,kinetic_eV,electrons,make-up]": [[9.0, 48.4, 1, "53% Cl 3p, 45% Mo 4d"], [10.3, 26.5, 1, "100% Cl 3p"], [10.6, 26.6, 1, "100% Cl 3p"], [11.0, 25.9, 5, "96% Cl 3p"], [11.1, 31.5, 2, "72% Cl 3p"], [11.2, 26.4, 5, "95% Cl 3p"], [12.2, 31.0, 2, "50% Cl 3p, 20% N 2p"], [12.4, 25.9, 4, "90% Cl 3p"], [13.2, 25.0, 2, "70% Cl 3p, 20% Mo 4d"], [13.5, 27.8, 3, "51% Cl 3p"], [13.9, 31.8, 2, "36% C 2p, 24% Cl 3p"], [14.0, 24.1, 2, "75% Cl 3p"], [14.0, 31.1, 3, "47% Cl 3p, 27% Mo 4d"], [14.3, 28.2, 1, "35% Cl 3p, 25% C 2p"], [14.3, 31.4, 3, "50% Cl 3p, 29% Mo 4d"], [14.9, 27.8, 2, "52% C 2p, 31% H 1s"], [16.3, 35.3, 2, "43% C 2p, 30% N 2p"], [17.0, 29.0, 2, "40% C 2p, 26% N 2p"], [18.0, 32.7, 2, "36% N 2p, 32% C 2p"], [22.2, 38.4, 2, "35% H 1s, 28% C 2s"], [23.8, 38.1, 2, "47% C 2s, 29% H 1s"], [24.3, 16.2, 6, "92% Cl 3s"], [24.8, 15.3, 2, "83% Cl 3s"], [25.4, 16.0, 2, "86% Cl 3s"], [29.7, 47.8, 2, "48% N 2s"], [48.7, 50.6, 3, "98% Mo 4p", "DFT's"], [49.5, 50.6, 3, "98% Mo 4p", "DFT's"], [76.4, 33.5, 2, "98% Mo 4s", "DFT's"], [281.0, 435.5, 4, "99% C 1s", "DFT's"], [394.4, 601.4, 2, "100% N 1s", "DFT's"]], "BEB_cross_section_Å²": {"10 eV": 0.0628, "12 eV": 0.997, "15 eV": 4.89, "20 eV": 12.4, "30 eV": 22.4, "50 eV": 30.1, "70 eV": 31.5, "100 eV": 30.2, "200 eV": 23.5, "500 eV": 13.5, "1000 eV": 8.14}, "its_peak": {"eV": 70, "Å²": 31.5}, "BEB_rate_coefficient_for_Maxwellian_electrons_m³_per_s": {"kT = 2 eV": 7.2e-16, "kT = 3 eV": 6.4e-15, "kT = 5 eV": 4.3e-14, "kT = 10 eV": 2.3e-13}, "agreement": "Its first level, at 9.02 eV, is 1% above ωB97M-V's vertical ionisation energy without its spin–orbit shift. Its peak is 19% above that on Hartree–Fock's levels, and its rate at kT = 3 eV is 62% above theirs."}, "in_ωB97M-V": {"dipole_moment_D": 3.79, "mean_polarisability_Å³": 23.7}, "atoms_in_ωB97X-D3(BJ)_Å": "Mo 0.000 0.000 0.000; Cl 0.997 -0.390 -2.014; Cl -2.066 0.361 -0.667; Cl -0.421 0.238 2.255; Cl -0.072 -2.265 0.260; Cl 0.680 2.200 -0.122; C 2.472 -1.309 1.732; N 2.155 -0.134 0.892; C 3.289 0.156 -0.012; H 3.408 -1.130 2.287; H 1.654 -1.494 2.437; H 2.596 -2.188 1.088; H 2.057 0.663 1.516; H 3.073 1.053 -0.603; H 3.434 -0.693 -0.690; H 4.206 0.311 0.578", "notes_on_the_results": {"doubts": ["ωB97M-V lies 0.38 eV outside the other functionals' range for the vertical ionisation energy, so the main value is unsure. In smaller compounds of transition metals where it did so, CCSD(T) usually lay towards the others."]}, "run_times": ["ωB97X-D3(BJ) relaxations of a neutral species, with its vibrations, and its single points in four functionals and with spin–orbit coupling, and its ions at that structure, its Hartree–Fock orbitals and its dipole in small fields, in PySCF (16 atoms): 1,811 s on 16 vCPUs (AMD EPYC).", "ωB97X-D3(BJ) single points of a neutral and its cation, with the neutral's Hartree–Fock orbitals and G0W0 levels, in PySCF (16 atoms): 701 s on 16 vCPUs (AMD EPYC)."]}